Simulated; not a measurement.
{"formula": "Sr2YCu3O6", "space_group": "P4/mmm", "property": "magnetic ground state among collinear orders", "method": {"name": "r²SCAN+U (U = 3 eV on Cu)", "program": "dft", "known_error": "It can choose the wrong order, or give one to a crystal that really has none, and on three antiferromagnets of divalent Cu in our tests, r²SCAN with a U made the strongest coupling 1.3 to 1.9 times the measured one. Its competing phases and elements may have used any of our builds. Put on one zero, their energies agreed within 0.13 meV per atom in nine of ten, but about one magnetic run in fifty ended in another state."}, "notes": ["The moments are spins alone, and a site's is that within a sphere whose radius is about 0.4 of its atom's shortest bond.", "A label such as Cu2 counts that element's sites, in the structure's order.", "In our tests on ten oxides and oxychlorides of divalent Cu, the gap in r²SCAN with a U missed measured ones by 0.4 eV on average, and was from 1.0 too narrow to 0.4 too wide."], "caution": "Some of these results are doubtful; see the notes after them.", "structure": {"cell": {"a": 3.792, "c": 11.526}, "sites": [["Sr", "2g", 0, 0, 0.3007], ["Y", "1a", 0, 0, 0], ["Cu", "1d", 0.5, 0.5, 0.5], ["Cu", "2h", 0.5, 0.5, 0.1453], ["O", "2h", 0.5, 0.5, 0.3431], ["O", "4i", 0, 0.5, 0.1258]], "relaxed_in": "r²SCAN+U (U = 3 eV on Cu)", "starting_structure": "a calculated one from the Alexandria database"}, "values": {"magnetic_order": "antiferromagnetic", "kind_of_order_is_decided_in_this_method": true, "net_moment_μB_per_formula_unit": 0.0, "site_moments_μB": {"Cu2": [0.59, -0.59]}, "list_of_orders": [{"order": "the ground state's order (spins opposed in all of the Cu2–Cu2 pairs at 3.39 Å, all at 3.79 Å and all at 8.15 Å)", "energy_meV_per_magnetic_atom": -174}, {"order": "spins opposed in all of the Cu2–Cu2 pairs at 3.39 Å, all at 3.79 Å and none at 8.15 Å", "energy_meV_per_magnetic_atom": -174}, {"order": "spins opposed in none of the Cu2–Cu2 pairs at 3.39 Å, all at 3.79 Å and all at 8.15 Å", "energy_meV_per_magnetic_atom": -169}, {"order": "spins opposed in none of the Cu2–Cu2 pairs at 3.39 Å, all at 3.79 Å and none at 8.15 Å", "energy_meV_per_magnetic_atom": -169}, {"order": "parallel spins", "energy_meV_per_magnetic_atom": 0}]}, "ground_state": {"method": "r²SCAN+U", "program": "dft", "energy_above_hull_meV_per_atom": 33}, "notes_on_the_results": {"notes": ["By their coarse meshes of k-points, the list's energies can be several meV off.", "Spins are opposed in all of the Cu2–Cu2 pairs at 3.35 Å and in all at 3.79 Å. The spins form (112) layers 1.0 to 1.4 Å apart, two up and two down. The pairs that O bridges at over 140° are Cu–O–Cu at 3.79 Å (167°), all opposed.", "This is the lowest state found from 13 collinear starts. The list's distances and energies, per magnetic atom, are from rougher runs with fewer k-points, on the structure relaxed from parallel spins. With the two compared states relaxed and with the full k-points, this state lies 179 meV per magnetic atom below parallel spins. The list leaves out further states, from −88 up. In the list, the state at 0 is a metal. The atoms that count as magnetic here are 2/3 of the Cu.", "The electrons with a U may settle in several states, and this is the lowest that a search found in this cell."]}}